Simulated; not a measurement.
{"formula": "Ru2TiGe", "space_group": "Fm-3m", "property": "Seebeck coefficient against doping and temperature", "of": {"carriers": "electrons"}, "method": {"name": "Boltzmann equation at a constant relaxation time, on r²SCAN's bands with spin–orbit coupling", "program": "The DFT code and BoltzTraP2 26.3.1", "known_error": "In our tests on six undoped semimetals at 300 K, it had the wrong sign in four, and missed the measured coefficients by 9 to 177 μV/K. In later tests with the DFT code on ScAs and WSi₂, whose bands overlap by over 1 eV, it had the right signs, and missed their small coefficients by up to 7 μV/K. In our tests on 18 doped crystals with gaps under 1 eV in r²SCAN, it missed 76 measured coefficients by 24 μV/K in the median, and nine in ten by under 100."}, "notes": ["BoltzTraP2 interpolated the bands from 99 k-points that symmetry leaves distinct, and misses further points near the edges by about 2 meV.", "In an intermetallic compound of a transition metal, HSE06 can make the gap far too wide.", "The undoped values hang on the gap, and the coefficient above all on the assumption that electrons and holes have the same relaxation time.", "Each mass is that of one parabolic band with as many electrons and the same conductivity or Seebeck coefficient. Those are of the electrons alone, and count the undoped crystal's own among them.", "While one sign of carrier conducts, the coefficient depends on how the relaxation time changes with energy, and not on its length. The second set of values has scattering in proportion to the density of states, which in doped crystals missed measurements by more, nearly always falling short, and sometimes had the wrong sign.", "Doping only moves the Fermi level in the static crystal's bands, which is crude at 10²¹ per cm³. Phonon drag and polarons are left out, and whether the crystal can be so doped or so heated isn't calculated.", "The remaining notes are on the crystal's structure and ground state.", "In an intermetallic compound, boride, carbide or silicide of a transition metal, the gap in r²SCAN can be too wide as well as too narrow."], "caution": "Some of these results are doubtful; see the notes after them.", "structure": {"cell": {"a": 6.039}, "sites": [["Ru", "8c", 0.25, 0.25, 0.25], ["Ti", "4a", 0, 0, 0], ["Ge", "4b", 0.5, 0.5, 0.5]], "relaxed_in": "r²SCAN", "starting_structure": "a calculated one from the Materials Cloud three-dimensional crystals database, as copied in the data set Massive Atomic Diversity"}, "values": {"net_doping_per_cm3": [1e+18, 1e+19, 1e+20, 1e+21], "seebeck_coefficient_microvolt_per_K": {"300 K": [53, -160, -130, -78], "600 K": [72, 34, -178, -146], "900 K": [72, 62, -58, -193]}, "seebeck_coefficient_with_scattering_by_density_of_states_microvolt_per_K": {"300 K": [156, 60, -77, 42], "600 K": [132, 132, 31, 7], "900 K": [117, 119, 124, 20]}, "conductivity_over_relaxation_time_1e18_per_ohm_m_s": {"300 K": [0.61, 0.73, 4.9, 31], "600 K": [3.2, 3.1, 4.6, 28], "900 K": [7.9, 7.7, 7.0, 24]}, "undoped_seebeck_coefficient_microvolt_per_K": {"300 K": 80, "600 K": 75, "900 K": 73}, "undoped_seebeck_coefficient_with_scattering_by_density_of_states_microvolt_per_K": {"300 K": 157, "600 K": 132, "900 K": 117}, "undoped_conductivity_over_relaxation_time_1e18_per_ohm_m_s": {"300 K": 0.64, "600 K": 3.3, "900 K": 8.0}, "undoped_carriers_of_each_sign_per_cm3": {"300 K": 3.5e+18, "600 K": 2e+19, "900 K": 5.7e+19}, "fermi_level_above_the_conduction_band_bottom_eV": {"300 K": [-0.05, -0.02, 0.06, 0.23], "600 K": [-0.08, -0.07, 0.01, 0.18], "900 K": [-0.12, -0.12, -0.06, 0.13]}, "conductivity_mass_in_electron_masses": {"300 K": [0.54, 0.54, 0.57, 0.92], "600 K": [0.68, 0.68, 0.72, 1.0], "900 K": [0.96, 0.96, 0.98, 1.2]}, "seebeck_mass_in_electron_masses": {"300 K": [1.1, 1.1, 1.1, 2.7], "600 K": [1.4, 1.4, 1.5, 2.9], "900 K": [2.3, 2.3, 2.4, 3.3]}, "highest_power_factor_over_relaxation_time_1e10_W_per_m_K2_s": {"300 K": 18, "600 K": 59, "900 K": 89}, "doping_at_that_power_factor_per_cm3": {"300 K": 1e+21, "600 K": 1e+21, "900 K": 1e+21}, "seebeck_coefficient_at_that_power_factor_microvolt_per_K": {"300 K": -78, "600 K": -146, "900 K": -193}, "with_a_coefficient_of_at_least_100_microvolt_per_K": {"highest_power_factor_over_relaxation_time_1e10_W_per_m_K2_s": {"300 K": 8.3}, "doping_at_that_power_factor_per_cm3": {"300 K": 1e+20}, "seebeck_coefficient_at_that_power_factor_microvolt_per_K": {"300 K": -126}}, "gap_of_these_bands_eV": 0.06}, "ground_state": {"method": "r²SCAN", "program": "dft", "energy_above_hull_meV_per_atom": 0, "magnetic_order": "none"}, "notes_on_the_results": {"notes": ["The undoped crystal's own electrons and holes change the coefficient by 10 μV/K or more up to 10¹⁹ per cm³ at 300 K, up to 10²⁰ at 600 K and up to 10²¹ at 900 K, and the second set's often at heavier doping and lower temperature too. Those values, of which some even have their sign reversed, hang on the gap, and on giving electrons and holes the same relaxation time. HSE06 gives these bands a gap of 0.69 eV.", "The bands have a gap of 0.06 eV, against a gap of 0.07 eV without spin–orbit coupling. A narrow gap or an overlap can change much with the method, and these results with it.", "Within 0.3 eV of their bottom, the conduction bands have minima at X (3 valleys) and at X (3 valleys, 0.22 eV higher). Valleys with a barrier of under 15 meV between them count as one.", "The highest power factor is sought among the dopings of 10¹⁷ to 10²¹ per cm³ that give the coefficient the carriers' own sign, and leave the Fermi level within 0.5 eV of the gap. At 300, 600 and 900 K it is still rising at one of those limits. At 300 K its coefficient is under 100 μV/K in size, so the carriers' own conduction of heat would leave a poor thermoelectric."]}, "run_times": {"this_property": ["r²SCAN+SOC single point with band energies, 4 runs (4 atoms, 1,024 k-points): from 8 s (bands at 14 k-points) to 14 s (bands at 57 k-points) on 4 vCPUs (AMD EPYC), summing to 45 s.", "BoltzTraP2, band interpolation and Boltzmann transport (4 atoms, 7 bands, 99 irreducible k-points): 15 s on 4 vCPUs (AMD EPYC).", "BoltzTraP2, band interpolation and search for valleys (4 atoms, 7 bands, 99 irreducible k-points): 17 s on 4 vCPUs (AMD EPYC).", "Together these used 5.1 vCPU-minutes."]}}